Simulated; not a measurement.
{"formula": "NbNi7As2", "space_group": "I4/mmm", "property": "electric field gradients and quadrupole couplings", "method": {"name": "r²SCAN", "program": "our DFT code", "known_error": "In our tests on 74 crystals, none a known magnet or with a U, 83 quadrupole couplings lay typically 10% from the measured ones, but small ones can be far off, and in four salts with nearly degenerate d orbitals Fe's Mössbauer splittings were mostly 1.6 to 3 times too large."}, "notes": ["The gradients are for atoms at rest. Vzz is the tensor's principal value of largest size. A coupling is the size of eQVzz/h, for the isotope's tabulated quadrupole moment Q (Stone, IAEA, INDC(NDS)-0833, 2021). A site's number counts its element's sites in the structure's order.", "The gradients are those of the magnetic state, whose order, uneven filling of the orbitals or slight distortion can give a site a gradient or an asymmetry that the structure's symmetry forbids. Where it makes a site's atoms differ, the largest is given. An NQR line leaves out the hyperfine field of that order, which would split it."], "caution": "Some of these results are doubtful; see the notes after them.", "structure": {"cell": {"a": 3.673, "c": 19.015}, "sites": [["Nb", "2a", 0, 0, 0], ["Ni", "2b", 0, 0, 0.5], ["Ni", "4d", 0, 0.5, 0.25], ["Ni", "8g", 0, 0.5, 0.0945], ["As", "4e", 0, 0, 0.3263]], "relaxed_in": "r²SCAN", "starting_structure": "a calculated one from the Alexandria database"}, "values": {"sites": {"Nb": {"Vzz_1e21_V_per_m2": 1.39, "asymmetry": 0.0, "isotope": "93Nb", "quadrupole_coupling_size_MHz": 10.8, "highest_NQR_line_MHz": 1.8}, "Ni1": {"Vzz_1e21_V_per_m2": -1.76, "asymmetry": 0.0, "isotope": "61Ni", "quadrupole_coupling_size_MHz": 6.89, "highest_NQR_line_MHz": 3.44}, "Ni2": {"Vzz_1e21_V_per_m2": 0.73, "asymmetry": 0.0, "isotope": "61Ni", "quadrupole_coupling_size_MHz": 2.87, "highest_NQR_line_MHz": 1.43}, "Ni3": {"Vzz_1e21_V_per_m2": 0.48, "asymmetry": 0.15, "isotope": "61Ni", "quadrupole_coupling_size_MHz": 1.88, "highest_NQR_line_MHz": 0.946}, "As": {"Vzz_1e21_V_per_m2": 2.79, "asymmetry": 0.0, "Vzz_axis": "along c", "isotope": "75As", "quadrupole_coupling_size_MHz": 21.0, "highest_NQR_line_MHz": 10.5}}}, "ground_state": {"method": "r²SCAN", "program": "our DFT code", "energy_above_hull_meV_per_atom": 54, "magnetic_order": "ferromagnetic"}, "notes_on_the_results": {"notes": ["By Löwdin's projections, As's p orbital along the axis of Vzz holds 1.29 electrons, and the two across it 1.34 each on average. These counts move charge from anions to cations, so they compare only between sites with like neighbours, and to about 0.03 electron. In our tests an imbalance of under 0.2 electron followed the gradient poorly.", "The gradient at Ni1, Ni2 and Ni3 is less sure than the known error says. In our repeats of gradients over 0.3 × 10²¹ V/m² that passed our other checks, our DFT code's and VASP's sizes differed by over a quarter at 17 of 48 sites of Ni and 12 of 44 of Ir, against 4% of all others.", "At Nb, Ni1, Ni2 and Ni3, a coarser mesh of k-points may change the gradient by up to a quarter, or by 0.04 × 10²¹ V/m² where it is small.", "The remaining notes are on the crystal's structure and ground state.", "DFT often gives a metal weak moments that the real one lacks, so this one's may not be real."]}, "run_times": {"this_property": ["Our DFT code, r²SCAN single point with electric field gradients, 2 runs (10 atoms, spin-polarised): 45 s (1,600 k-points) and 48 s (3,125 k-points) on 16 vCPUs.", "Our DFT code, r²SCAN single point (10 atoms, 784 k-points, spin-polarised): 19 s on 16 vCPUs (AMD EPYC).", "Together these used 30 vCPU-minutes."]}}